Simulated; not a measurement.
{"formula": "La3Pt2Al4", "space_group": "C2/m", "property": "orbital make-up of the electronic states", "method": {"name": "r²SCAN, with Löwdin's projections of the states", "program": "our DFT code", "known_error": "In our tests on 61 crystals, our DFT code and VASP agreed within 0.05 eV on a centre and 1 point on a share nine times in ten, but another choice of orbitals often changes a share by 10 to 60% of itself, and typically moves a centre by 0.1 eV, or by 0.3 for an early metal's d and 0.7 for a metal's p."}, "notes": ["Our DFT code projects the states on free atoms' orbitals, made orthogonal by Löwdin's method, and our own script averages over energy, so counts and shares are approximate.", "A shell's centre is the mean energy of the middle 80% of its filled states, over all its element's atoms, and its marks are the means around their 10% and 90% points. Its count includes its share of the bonds, so a formally empty shell has one too.", "Energies are from the Fermi level, and states are counted down to −12 eV, or −17 for La 5d and Al 3p. A shell may have gaps between its marks, so its centre is a mean and needn't be a level. Weight in a distant band can pull a mark far out, and the centre too.", "Densities of states are of both spins, and are converged to about 5%, except beside narrow peaks and in dips. Those at the Fermi level are averaged over about 0.1 eV, so beside a steep edge they take in its tail.", "The rest of the states lies in shells that aren't named, such as most elements' outer s, or in no orbital, as between the atoms. Most metals' empty p shells aren't projected on, so their neighbours' counts and shares take in part of that weight.", "The d shell of La is wide enough to take in part of the neighbours' states, so its weight in the filled states and at the Fermi level can be too high.", "The f shell of La is empty in the free atom, so its count is mixed in from other states, and its weight in the filled states and at the Fermi level depends much on the projection.", "These states are calculated without spin–orbit coupling, which would split Pt 5d."], "structure": {"cell": {"a": 11.499, "b": 4.339, "c": 9.168, "beta": 111.02}, "sites": [["La", "2a", 0, 0, 0], ["La", "4i", 0.4018, 0, 0.3161], ["Pt", "4i", 0.3359, 0, 0.7], ["Al", "4i", 0.1578, 0, 0.4337], ["Al", "4i", 0.2703, 0, 0.9318]], "relaxed_in": "r²SCAN", "starting_structure": "a calculated one from the Alexandria database"}, "values": {"filled_shells": {"La 5d": {"electrons_per_atom": 2.1, "centre_eV": -1.94, "lower_mark_eV": -5.4, "upper_mark_eV": -0.2}, "La 4f": {"electrons_per_atom": 0.1, "centre_eV": -1.55, "lower_mark_eV": -4.3, "upper_mark_eV": -0.2}, "Pt 5d": {"electrons_per_atom": 9.0, "centre_eV": -3.71, "lower_mark_eV": -4.9, "upper_mark_eV": -2.5}, "Al 3p": {"electrons_per_atom": 2.1, "centre_eV": -2.38, "lower_mark_eV": -5.7, "upper_mark_eV": -0.3}}, "states_at_the_fermi_level_per_eV_per_atom": 0.75, "mean_states_per_eV_per_atom_in_ranges_from_the_fermi_level": {"−1.5 to 0 eV": 0.68, "−0.3 to 0 eV": 0.77, "0 to 0.3 eV": 0.72, "0 to 1.5 eV": 0.63}, "shares_at_the_fermi_level_percent": {"La 5d": 44, "Al 3p": 35, "Pt 5d": 6, "La 4f": 4, "the rest": 10}, "states_at_the_fermi_level_per_eV_per_atom_of_its_element": {"La 5d": 1.0, "La 4f": 0.092, "Pt 5d": 0.22, "Al 3p": 0.59}}, "ground_state": {"method": "r²SCAN", "program": "our DFT code", "energy_above_hull_meV_per_atom": 60, "magnetic_order": "none"}, "notes_on_the_results": {"notes": ["Within 1.5 eV of the Fermi level the density of states, per eV and atom and averaged over about 0.1 eV, is highest (0.85) at +0.40 eV. Within 1.5 eV of the Fermi level it is lowest (0.45) at +1.25 eV."]}, "run_times": {"this_property": ["Our DFT code, r²SCAN single point with density of states (9 atoms, 9×9×9 k-mesh, 16×16×16 k-mesh for the density of states): 77 s on 16 vCPUs (AMD EPYC)."]}}